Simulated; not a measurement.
{"formula": "Mg2MnPd4Sb", "space_group": "R-3m", "property": "Bader charges", "method": {"name": "r²SCAN, with Bader's analysis of the density", "program": "our DFT code", "known_error": "In our tests on over 100 crystals, our DFT code's and VASP's mean charges of an element differed by 0.01 e in the median, and by about 0.3 e at most, in perchlorates, where our DFT code's match a calculation with all the electrons."}, "notes": ["Sites are numbered by element in the order of the structure's list, and are given only where an element's atoms differ by 0.05 e or more.", "A Bader charge is not an oxidation state: in a salt it's usually smaller, and in an alloy it also counts how the atoms share the space.", "Our own script averages the atoms' charges, and gives any maximum of the density on a bond between two like atoms of a non-metal or metalloid to those atoms.", "Electrons between the atoms, as in an electride, count as an atom's unless the density has a maximum there.", "The values leave out spin–orbit coupling.", "The remaining notes are on the crystal's structure and ground state.", "r²SCAN can give a metal moments that are too large, or that the real one lacks, and can choose the wrong order."], "structure": {"cell": {"a": 4.497, "c": 22.213}, "sites": [["Mg", "6c", 0, 0, 0.2531], ["Mn", "3a", 0, 0, 0], ["Pd", "6c", 0, 0, 0.1226], ["Pd", "6c", 0, 0, 0.3735], ["Sb", "3b", 0, 0, 0.5]], "relaxed_in": "r²SCAN", "starting_structure": "a calculated one from the Alexandria database"}, "values": {"mean_charges_e": {"Mg": 1.61, "Mn": 0.77, "Pd": -1.01, "Sb": 0.04}, "charges_of_unlike_sites_e": {"Pd1": -0.91, "Pd2": -1.1}, "mean_basin_volumes_Å3": {"Mg": 5.5, "Mn": 12.5, "Pd": 21.4, "Sb": 20.8}}, "ground_state": {"method": "r²SCAN", "program": "our DFT code", "energy_above_hull_meV_per_atom": 35, "magnetic_order": "antiferromagnetic"}, "run_times": {"this_property": ["Our DFT code, r²SCAN single point with Bader charges (16 atoms, 432 k-points, spin-polarised): 24 s on 16 vCPUs (AMD EPYC)."]}}